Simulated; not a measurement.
{"formula": "PtS", "space_group": "P4_2/mmc", "property": "point defect", "of": {"defect": "S vacancy"}, "method": {"name": "r²SCAN supercell at one k-point, searched from several starting structures in PBEsol, corrected for its size, and set against HSE06's band edges", "program": "VASP 6.6.1, with our DFT code for the band edges and the permittivity, and pydefect 0.10.1 for the correction", "known_error": "Seven anion vacancies' levels were 0.6 eV from measured ones on average; formation energies were 0.5 eV off for Schottky and Frenkel pairs, nearly all in halides, and a like calculation of neutral oxygen vacancies was 0.8 eV off."}, "notes": ["Charges from +2 to 0 were calculated, in a supercell of 48 atoms whose images lie 9.9 Å apart. There, at one k-point, VASP relaxed six defect structures with PBEsol, and then, with r²SCAN, the best at each charge that the defect held. A relaxation stops, often at its first step in the second functional, once it is predicted to gain under 4 meV more in the first or 8 meV in the second, and that gain is counted. One that runs out of steps may have up to 50 meV left. The size correction (after Kumagai and Oba) uses a static permittivity of 12.3 to 16.5 by axis."], "caution": "Some of these results are doubtful; see the notes after them.", "values": {"host_band_gap_eV": 1.66, "stable_charges": [0], "further_charges_may_be_stable": true, "transition_levels": [], "formation_energy_with_fermi_level_at_valence_band_top_eV": {"0": 2.75}, "formation_energy_with_fermi_level_in_mid_gap_eV": 2.75, "growth_for_these_energies": {"favours_the_defect": "most", "chemical_potentials_from_elements_at_0_K_eV": {"S": -1.09}, "in_equilibrium_with": ["elemental Pt"]}, "opposite_growth": {"chemical_potentials_from_elements_at_0_K_eV": {"S": -0.26}, "in_equilibrium_with": ["solid PtS₂ from the Materials Project"], "adds_to_formation_energy_eV": 0.83}}, "structure": {"cell": {"a": 3.495, "c": 6.112}, "sites": [["Pt", "2c", 0, 0.5, 0], ["S", "2e", 0, 0, 0.25]], "relaxed_in": "r²SCAN", "starting_structure": "a measured one from the Crystallography Open Database"}, "ground_state": {"method": "r²SCAN", "program": "our DFT code", "energy_above_hull_meV_per_atom": 0, "magnetic_order": "none"}, "notes_on_the_results": {"notes": ["Aligned by the mean electrostatic potential, HSE06's valence-band top lies 0.54 eV below r²SCAN's, and its conduction-band bottom 0.42 eV above r²SCAN's, whose gap is 0.70 eV with the supercell's settings. These values leave out spin–orbit coupling, which narrows the ground state's gap by 0.09 eV. Unless it is said below, a deep level stays put while those edges move, so its depth changes by that edge's shift.", "The defect is neutral at every Fermi level, with no level in the gap.", "At a charge of 0, its 4 nearest Pt (at first 2.32 Å away) move about 0.1 Å inwards.", "No run was made at a negative charge, since the search stops where PBEsol shows no level of the defect's own for more electrons, so such a state isn't ruled out.", "The remaining notes are on the crystal's structure and ground state.", "Learned potentials relaxed some other structures of this formula and put them higher, and DFT didn't calculate them, so one may still be lower.", "At its size, the gap in r²SCAN is typically 20 to 40% too narrow, by our tests, and can be under half the real one."]}, "run_times": {"this_property": ["Our DFT code, r²SCAN single point (4 atoms, 128 k-points): 1 s on 4 vCPUs (AMD EPYC).", "Our DFT code, HSE06 single point with band energies (4 atoms, 216 k-points, bands at 2 k-points): 30 s on 16 vCPUs (AMD EPYC).", "Our DFT code, r²SCAN single point with band energies (4 atoms, 405 k-points, bands at 4 k-points): 3 s on 4 vCPUs (AMD EPYC).", "Our DFT code, r²SCAN DFPT Γ-point phonons, permittivity and Born charges with their ground state (4 atoms, 486 k-points, 800-point k-mesh for the field's response in a reduced basis): 63 s on 16 vCPUs (AMD EPYC).", "pydefect, finite-size charge corrections, 3 runs: 2 s each on 4 vCPUs, summing to 6 s.", "Its runs, timed or not, include those on the perfect crystal, and any on an element, but not those behind its hull of competing phases."]}}